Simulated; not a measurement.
{"formula": "IrGa", "space_group": "Pm-3m", "property": "Raman spectrum", "method": {"name": "harmonic modes at Γ, from force constants by perturbation theory in r²SCAN", "program": "The DFT code, with our own scripts for the modes and their symmetries", "known_error": "In our tests on 8 metals, half of 23 measured Raman lines were met within 2.1%, but three were 13 to 15% off."}, "notes": ["The k-points can move a metal's low modes far: in our tests a denser mesh raised one by half in one metal, and made a large imaginary one real in another.", "The values leave out spin–orbit coupling.", "The remaining notes are on the crystal's structure and ground state.", "A real form can lie above another if it is made at high pressure or temperature. DFT can also misrank two forms, as r²SCAN puts rutile above anatase, and hcp Co above bcc."], "values": {"lines_allowed_by_symmetry": 0, "strongest_line_cm-1": null, "strongest_line_percent_of_area": null, "strongest_line_efficiency_1e-9_per_cm_per_sr": 0, "total_efficiency_1e-9_per_cm_per_sr": 0, "lines": [], "optical_modes_by_where_symmetry_allows_them": {"infrared": "T1u"}}, "structure": {"cell": {"a": 3.026}, "sites": [["Ir", "1a", 0, 0, 0], ["Ga", "1b", 0.5, 0.5, 0.5]], "relaxed_in": "r²SCAN", "starting_structure": "a measured one from the Crystallography Open Database"}, "ground_state": {"method": "r²SCAN", "program": "dft", "energy_above_hull_meV_per_atom": 11, "magnetic_order": "none"}, "notes_on_the_results": {"notes": ["There is no first-order Raman line. Weaker scattering by pairs of phonons isn't calculated.", "A separate calculation of its harmonic spectrum, by frozen waves, found no imaginary mode at its own wavevectors.", "The remaining notes are on the crystal's structure and ground state.", "The crystal lies 11 meV per atom above another structure of this formula, one built by analogy with a form of ZrIr, in space group C2/m."]}, "run_times": {"this_property": ["r²SCAN DFPT Γ-point phonons with their ground state (2 atoms, 6,750 k-points): 28 s on 16 vCPUs (AMD EPYC)."]}}